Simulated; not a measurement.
{"formula": "KCu4AsS4", "space_group": "P2_1", "property": "point defect", "of": {"defect": "Mg on Cu's site", "site": ["Cu", "2a", 0.4242, 0.1156, 0.8739]}, "method": {"name": "DD-RSH-CAM supercell at one k-point, with the atoms held where r²SCAN left them after a search in PBEsol, and corrected for its size", "program": "VASP 6.6.1, with our DFT code for the band gap and the permittivities, and pydefect 0.10.1 for the correction", "known_error": "Seventeen donors' levels were 0.19 eV from measured ones on average, but the six deeper than 0.1 eV were 0.4 off and the worst 1.7."}, "notes": ["This Mg has its usual valence at a charge of +1, so at −1 the last electrons may be trapped on the host's atoms beside it, or lie in its own 3s shell. Only the nearest neighbours are listed, so longer bonds may be left out.", "The remaining notes are on the crystal's structure and ground state.", "r²SCAN puts Cu's and Ag's filled d levels too high, so such a compound's gap is typically 0.6 to 1.1 eV too narrow, and can close."], "caution": "Some of these results are doubtful; see the notes after them.", "values": {"host_band_gap_eV": 2.79, "stable_charges": [1, -1], "further_charges_may_be_stable": true, "transition_levels": [{"charges": "+1/-1", "above_valence_band_eV": 1.96, "below_conduction_band_eV": 0.83}]}, "structure": {"cell": {"a": 6.498, "b": 6.388, "c": 9.571, "beta": 102.97}, "sites": [["K", "2a", 0.1749, 0, 0.1363], ["Cu", "2a", 0.1347, 0.4907, 0.3889], ["Cu", "2a", 0.2065, 0.143, 0.5462], ["Cu", "2a", 0.4242, 0.1156, 0.8739], ["Cu", "2a", 0.48, 0.8543, 0.514], ["As", "2a", 0.3014, 0.6392, 0.7474], ["S", "2a", 0.0375, 0.4421, 0.6017], ["S", "2a", 0.1138, 0.9059, 0.8082], ["S", "2a", 0.3438, 0.4379, 0.9481], ["S", "2a", 0.4391, 0.622, 0.341]], "relaxed_in": "r²SCAN", "starting_structure": "a measured one from the Crystallography Open Database"}, "ground_state": {"method": "r²SCAN", "program": "our DFT code", "energy_above_hull_meV_per_atom": 21, "magnetic_order": "none"}, "notes_on_the_results": {"notes": ["Charges from +1 to −1 were calculated, in a supercell of 80 atoms whose images lie 12.1 Å apart. There, at one mean-value k-point, away from Γ, VASP relaxed 14 defect structures with PBEsol, and then, with r²SCAN, the best at each charge that the defect held. A relaxation stops, often at its first step in the second functional, once it is predicted to gain under 4 meV more in the first or 8 meV in the second, and that gain is counted. One that runs out of steps may have up to 50 meV left. The size correction (after Kumagai and Oba) uses a static permittivity of 9.0 to 13.6 by axis. Of three sites it is on the one that is lowest at a charge of +1, by 0.29 and 0.40 eV in PBEsol. Its other charges were started only there, and on another site its levels may differ. Of the four sites that Cu has, only three were calculated.", "VASP then ran DD-RSH-CAM on four of the defect's structures and on the perfect cell, with the atoms held. Those are the states that were stable in r²SCAN or might become so, and the hybrid hasn't tested any other charge. The valence-band top is the perfect cell's highest level, moved by r²SCAN's step from its k-point to the true top, and the gap of 2.8 eV is DD-RSH-CAM's by our DFT code. DD-RSH-CAM's share of exact exchange falls from 100% at short range to 13% at long range, which is the inverse of the crystal's electronic permittivity, and is half way between at 0.4 Å. In our tests DD-RSH-CAM gives Cu₂O its measured gap, but makes those of CuCl, CuBr and CuI 0.5 to 0.8 eV too wide.", "As the Fermi level rises through the gap, the defect's charge goes from +1 to −1. (+1/−1) lies 1.96 eV above the valence-band top and 0.83 eV below the conduction-band bottom. It takes more than one electron at once, but there the charge 0 lies 0.08 eV higher, so near that a negative U isn't shown.", "Counting from the valence-band top, the study from r²SCAN's energies, in HSE06's gap of 2.2 eV, has (+1/0) at 1.43 eV; (0/−1) unsettled at 1.67 eV. That puts (+1/0) 0.81 eV below HSE06's conduction-band bottom. That study's energy at a charge of 0 isn't plain r²SCAN's, whose self-interaction tends to spread a carrier. The trapped electron's energy is taken from its orbital, as calculated in the same structure without that carrier. Not all of that study's levels are settled.", "At a charge of +1, it has 4 S at 2.40 to 2.45 Å, where Cu had 4 S at 2.28 to 2.42 Å. At a charge of −1, it has 4 S at 2.36 to 2.52 Å, where Cu had 4 S at 2.28 to 2.42 Å, and one S atom has moved 1.1 Å off its site.", "At a charge of −1, DD-RSH-CAM leaves a force of 1.2 eV/Å, net of any in the perfect cell, on an atom, so that state might gain up to some tenths of an eV by relaxing. With self-interaction taken out, the study in r²SCAN traps an electron 0.81 eV from the conduction-band bottom, at a charge of 0. Methods can differ by half an eV or more on such a carrier, even on one structure."]}, "run_times": {"this_property": ["Our DFT code, r²SCAN DFPT permittivity and Born charges with their ground state (20 atoms, 60 k-points, further k-points of its own for the field's response): 54 s on 16 vCPUs (AMD EPYC).", "Our DFT code, RPA@r²SCAN dielectric matrix at one q-point with its ground state (20 atoms, 2 k-points, 1,615 empty bands, 150 eV screening cutoff): 69 s on 16 vCPUs (Intel Xeon).", "Our DFT code, DD-RSH-CAM single point (20 atoms, 48 k-points): 5.0 min on 32 vCPUs (Intel Xeon).", "Our DFT code, DD-RSH-CAM's screened stand-in single point with band energies (20 atoms, 48 k-points, bands at 4 k-points): 4.5 min on 32 vCPUs (AMD EPYC).", "Our DFT code, r²SCAN single point (20 atoms, 24 k-points): 24 s on 4 vCPUs (AMD EPYC).", "Our DFT code, HSE06 single point with band energies (20 atoms, 48 k-points, bands at 4 k-points): 4.7 min on 32 vCPUs (AMD EPYC).", "Our DFT code, r²SCAN single point with band energies (20 atoms, 48 k-points, bands at 4 k-points): 16 s on 4 vCPUs (AMD EPYC).", "Our DFT code, r²SCAN DFPT Γ-point phonons, permittivity and Born charges with their ground state (20 atoms, 60 k-points, further k-points of its own for the field's response): 3.3 min on 16 vCPUs (AMD EPYC).", "pydefect, finite-size charge corrections, 23 runs: 2 to 4 s each on 4 vCPUs, summing to 63 s.", "Its runs, timed or not, include those on the perfect crystal, and the semilocal search for the defect's structures."]}}